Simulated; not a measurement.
{"formula": "MnCu4Zn", "space_group": "P4/mmm", "property": "altermagnetism and spin splitting", "method": {"name": "r²SCAN", "program": "dft", "known_error": "Its classing of a given order agreed with a second analysis for all 137 antiferromagnets in our tests, so it is as sure as the calculated order and structure."}, "notes": ["These values belong to the calculated collinear order, which may well not be the real one, and another order would have others.", "The remaining notes are on the crystal's structure and ground state.", "r²SCAN can give a metal moments that are too large, or that the real one lacks, and can choose the wrong order."], "structure": {"cell": {"a": 3.017, "c": 8.155}, "sites": [["Mn", "1a", 0, 0, 0], ["Cu", "2g", 0, 0, 0.3333], ["Cu", "2h", 0.5, 0.5, 0.1724], ["Zn", "1d", 0.5, 0.5, 0.5]], "relaxed_in": "r²SCAN", "starting_structure": "a calculated one from the Alexandria database"}, "values": {"is_altermagnet": false, "largest_spin_moment_within_a_sphere_μB": 3.84}, "ground_state": {"method": "r²SCAN", "program": "dft", "energy_above_hull_meV_per_atom": 38, "magnetic_order": "antiferromagnetic"}, "notes_on_the_results": {"notes": ["In the calculated order, spins are parallel out to 6.75 Å, and opposed in all of the Mn–Mn pairs at 8.16 Å and in none at 8.53 Å. The real crystal's pattern can be another.", "It isn't an altermagnet, since a translation takes one spin's atoms to the other's, which makes the two spins' bands the same at every k-point. None of the orders that were searched is one."]}}